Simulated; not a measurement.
{"formula": "Sr2InRuO6", "space_group": "C2/m", "property": "Mössbauer parameters", "of": {"nucleus": "99Ru"}, "method": {"name": "r²SCAN", "program": "dft", "known_error": "In our tests its isomer shifts missed 11 measured ones by 0.06 mm/s on average, of a range of 1.9."}, "notes": ["The parameters are for atoms at rest. Velocities are for the γ ray of 89.4 keV. The coupling is eQVzz, for the excited level's tabulated quadrupole moment Q of +231 mb (Stone, IAEA, INDC(NDS)-0833, 2021).", "The hyperfine field rests on the calculated magnetic order, leaves out its orbital and dipolar parts, which can be as large, and isn't given as a value. In our tests on two oxides, with parallel spins, it was 0.9 and 2.9 times the measured one.", "The isomer shift is against Ru metal, from the density at the nucleus by a straight line that is fitted to the measured shifts of 11 sites. Four of those are complex ions, which we calculated in salts of our own choice. We haven't compared this nucleus's calculated couplings with measured ones.", "Spin–orbit coupling is left out, which can move the gradients at and beside In. In our tests it moved some heavy elements' by next to nothing, and Bi's in Bi₂Se₃ by over half.", "The gradients are those of the magnetic state, whose order, uneven filling of the orbitals or slight distortion can give a site a gradient or an asymmetry that the structure's symmetry forbids.", "The gradient at Ru depends on how its open d shell is filled, which spin–orbit coupling, left out here, can change. In our tests on four salts of Fe with nearly degenerate d orbitals, the splittings were mostly 1.6 to 3 times too large.", "The remaining notes are on the crystal's structure and ground state.", "r²SCAN can choose the wrong magnetic order, or give one to a crystal that really has none."], "caution": "The crystal's structure or ground state is in some doubt; see the notes after the results.", "structure": {"cell": {"a": 9.804, "b": 5.669, "c": 5.749, "beta": 125.32}, "sites": [["Sr", "4i", 0.2485, 0, 0.7411], ["In", "2a", 0, 0, 0], ["Ru", "2d", 0, 0.5, 0.5], ["O", "4i", 0.2624, 0, 0.1879], ["O", "8j", 0.0411, 0.2593, 0.3043]], "relaxed_in": "r²SCAN", "starting_structure": "a calculated one, made by putting other elements into a structure from the Materials Project or the Crystallography Open Database and relaxing it with the learned potential PET-OMat"}, "values": {"sites": {"Ru": {"isomer_shift_mm_per_s": 0.05, "quadrupole_coupling_mm_per_s": 0.04, "Vzz_1e21_V_per_m2": 0.49, "asymmetry": 0.74, "Vzz_axis": "at 41° to its shortest bond (to O)", "contact_hyperfine_field_T": null}}}, "ground_state": {"method": "r²SCAN", "program": "dft", "energy_above_hull_meV_per_atom": 0, "magnetic_order": "antiferromagnetic"}, "notes_on_the_results": {"notes": ["At Ru the calculation gives a contact hyperfine field of size 50.1 T.", "By Löwdin's projections, Ru's d orbitals hold 5.94 electrons, and dxy + dx²−y² − (dxz + dyz)/2 − dz² is −0.01, with z along the axis of Vzz. These counts move charge from anions to cations, so they compare only between sites with like neighbours, and to about 0.03 electron. A positive imbalance makes Vzz more positive, but uneven p orbitals, which aren't counted, often outweigh it.", "The remaining notes are on the crystal's structure and ground state.", "Without a U, the gap in r²SCAN of a compound with moments on an open d shell can be several times too narrow.", "The ground state leaves out spin–orbit coupling, which is strong on Ru, and can change or remove the moments, and with them the order and any gap."]}, "run_times": {"this_property": ["r²SCAN single point with electric field gradients (20 atoms, 192 k-points, spin-polarised): 48 s on 16 vCPUs (AMD EPYC).", "r²SCAN single point (20 atoms, 192 k-points, spin-polarised): 61 s on 16 vCPUs (AMD EPYC).", "Together these used 29 vCPU-minutes."]}}